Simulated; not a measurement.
{"formula": "SrCaMn2O6", "space_group": "I-42m", "property": "magnetic ordering temperature, exchange couplings and magnons", "method": {"name": "r²SCAN linear response, with a classical Monte Carlo", "program": "The DFT code and UppASD 6.0.2"}, "notes": ["The spins are turned slightly, with all the electrons free to relax, and the energy is mapped on E = −Σ J e·e over pairs of unit vectors, so a positive J favours parallel spins.", "The magnons are from linear spin-wave theory without anisotropy.", "The response leaves out the U with which the crystal was relaxed.", "The Curie–Weiss temperature is much rougher than an ordering temperature, and can have the wrong sign where couplings compete.", "A coupling's neighbours are the number of such pairs that an atom of its first site has, on average.", "With the same couplings, quantum spins S would have mean-field and Curie–Weiss temperatures (S + 1)/S times as large as these classical ones.", "The remaining notes are on the crystal's structure and ground state.", "In our tests on oxides, the gap in r²SCAN with a U missed measured ones by 0.5 eV on average, and was about as often too wide as too narrow.", "r²SCAN+U can choose the wrong magnetic order, or give one to a crystal that really has none."], "caution": "The crystal's structure or ground state is in some doubt; see the notes after the results.", "structure": {"cell": {"a": 5.289, "c": 7.616}, "sites": [["Sr", "2a", 0, 0, 0], ["Ca", "2b", 0, 0, 0.5], ["Mn", "4d", 0, 0.5, 0.25], ["O", "4c", 0, 0.5, 0], ["O", "8i", 0.2106, 0.2106, 0.2585]], "relaxed_in": "r²SCAN+U (U = 1.7 eV on Mn)", "starting_structure": "a calculated one from the Materials Project"}, "values": {"neel_temperature_K": 107, "mean_field_temperature_K": 178, "curie_weiss_temperature_K": -279, "model_keeps_the_order": true, "magnon_bandwidth_meV": 33, "fastest_magnon_speed_km_per_s": 11, "slowest_magnon_speed_km_per_s": 9.3, "mean_spins_with_what_they_induce_μB": {"Mn": 2.92}, "chief_couplings": [{"pair": "Mn–Mn", "distance_Å": 3.74, "neighbours": 4, "spins": "opposed", "J_meV": -7.8}, {"pair": "Mn–Mn", "distance_Å": 3.81, "neighbours": 2, "spins": "opposed", "J_meV": -14.3}, {"pair": "Mn–Mn", "distance_Å": 5.29, "neighbours": 4, "spins": "parallel", "J_meV": -1.5}, {"pair": "Mn–Mn", "distance_Å": 5.34, "neighbours": 8, "spins": "parallel", "J_meV": -1.1}, {"pair": "Mn–Mn", "distance_Å": 7.48, "neighbours": 4, "spins": "parallel", "J_meV": 0.7}]}, "ground_state": {"method": "r²SCAN+U", "program": "dft", "energy_above_hull_meV_per_atom": 44, "magnetic_order": "antiferromagnetic"}, "notes_on_the_results": {"notes": ["In this calculation it is an insulator.", "All of one atom's couplings add up to: Mn +46.1 meV. In such a sum each counts as positive where it favours this order. The model fades them out between 7 and 14 Å, and each sum is of the faded ones, though the chief couplings are given whole. In the model, parallel spins lie 59 meV per spin above this order, with the structure held.", "In the model this order is stable against every small turn, so no spiral, canting or other order lies lower.", "The response is on a k-mesh of 216 points, with a smearing of 0.05 eV.", "For Cr, Mn, Fe and Ni, r²SCAN's couplings are usually too strong (judging by Alaei et al., arXiv:2504.15764). Classical spins order too low, which partly hides that in the temperature.", "The remaining notes are on the crystal's structure and ground state.", "In rougher runs, whose k-points may differ, another magnetic order has nearly the lowest one's energy, and a gap in r²SCAN+U that is about 0.3 eV narrower."]}, "run_times": {"this_property": ["r²SCAN single point (10 atoms, 5×5×5 k-mesh, spin-polarised, light settings): 15 s on 4 vCPUs (AMD EPYC).", "r²SCAN single point with exchange couplings (10 atoms, 6×6×6 k-mesh, spin-polarised): 6.8 min on 4 vCPUs (Intel Xeon).", "UppASD, classical Heisenberg Monte Carlo temperature scan with the model's ground state and spin waves (2 spins and 202 couplings per cell, supercells of some thousands of spins): 2.5 min on 2 vCPUs (AMD EPYC).", "Together these used 33 vCPU-minutes."]}}